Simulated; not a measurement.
{"formula": "CaPd5Si3", "space_group": "Pnma", "property": "electric field gradients and quadrupole couplings", "method": {"name": "r²SCAN", "program": "our DFT code", "known_error": "In our tests on 74 crystals, 83 quadrupole couplings of various elements lay typically 10% from the measured ones, and within 25% four times in five, though small ones can be far off."}, "notes": ["The gradients are for atoms at rest. Vzz is the tensor's principal value of largest size. A coupling is the size of eQVzz/h, for the isotope's tabulated quadrupole moment Q (Stone, IAEA, INDC(NDS)-0833, 2021). A site's number counts its element's sites in the structure's order."], "caution": "Some of these results are doubtful; see the notes after them.", "structure": {"cell": {"a": 19.531, "b": 3.994, "c": 7.297}, "sites": [["Ca", "4c", 0.1429, 0.25, 0.1238], ["Pd", "4c", 0.0122, 0.25, 0.3776], ["Pd", "4c", 0.1162, 0.25, 0.6465], ["Pd", "4c", 0.297, 0.25, 0.9377], ["Pd", "4c", 0.2993, 0.25, 0.332], ["Pd", "4c", 0.4927, 0.25, 0.6263], ["Si", "4c", 0.2395, 0.25, 0.6343], ["Si", "4c", 0.4164, 0.25, 0.9071], ["Si", "4c", 0.4236, 0.25, 0.3501]], "relaxed_in": "r²SCAN", "starting_structure": "a guess, made by putting other elements into another crystal's structure, and relaxing or resizing it with learned potentials"}, "values": {"sites": {"Ca": {"Vzz_1e21_V_per_m2": 0.92, "asymmetry": 0.71, "Vzz_axis": "at 70° to its shortest bond (to Si)", "isotope": "43Ca", "quadrupole_coupling_size_MHz": 0.905, "highest_NQR_line_MHz": 0.184}, "Pd1": {"Vzz_1e21_V_per_m2": 5.23, "asymmetry": 0.18, "isotope": "105Pd", "quadrupole_coupling_size_MHz": 83.5, "highest_NQR_line_MHz": 24.9}, "Pd2": {"Vzz_1e21_V_per_m2": -1.92, "asymmetry": 0.15, "isotope": "105Pd", "quadrupole_coupling_size_MHz": 30.6, "highest_NQR_line_MHz": 9.13}, "Pd3": {"Vzz_1e21_V_per_m2": -3.45, "asymmetry": 0.21, "isotope": "105Pd", "quadrupole_coupling_size_MHz": 55.0, "highest_NQR_line_MHz": 16.4}, "Pd4": {"Vzz_1e21_V_per_m2": -3.01, "asymmetry": 0.28, "isotope": "105Pd", "quadrupole_coupling_size_MHz": 48.0, "highest_NQR_line_MHz": 14.2}, "Pd5": {"Vzz_1e21_V_per_m2": 3.86, "asymmetry": 0.69, "isotope": "105Pd", "quadrupole_coupling_size_MHz": 61.7, "highest_NQR_line_MHz": 17.2}, "Si1": {"Vzz_1e21_V_per_m2": 1.12, "asymmetry": 0.35}, "Si2": {"Vzz_1e21_V_per_m2": -2.7, "asymmetry": 0.69}, "Si3": {"Vzz_1e21_V_per_m2": -2.33, "asymmetry": 0.23}}}, "ground_state": {"method": "r²SCAN", "program": "our DFT code", "energy_above_hull_meV_per_atom": 0, "magnetic_order": "none"}, "notes_on_the_results": {"notes": ["The gradient at Pd1, Pd2, Pd3, Pd4 and Pd5 is what is left of large parts that cancel. In our repeats of gradients over 0.3 × 10²¹ V/m² that passed our other checks, our DFT code's and VASP's sizes differed by over a quarter at 3 of 36 sites of Pd and 12 of 55 of Pt.", "At Pd1, Pd2, Pd3, Pd4, Pd5, Si1, Si2 and Si3, a coarser mesh of k-points may change the gradient by up to a quarter, or by 0.04 × 10²¹ V/m² where it is small."]}, "run_times": {"this_property": ["Our DFT code, r²SCAN single point with electric field gradients, 2 runs (36 atoms): 46 s (108 k-points) and 93 s (180 k-points) on 16 vCPUs (Intel Xeon)."]}}